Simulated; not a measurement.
{"formula": "LiRu2(P2O7)2", "space_group": "P-1", "property": "Bader charges", "method": {"name": "r²SCAN, with Bader's analysis of the density", "program": "our DFT code", "known_error": "In our tests on over 100 crystals, our DFT code's and VASP's mean charges of an element differed by 0.01 e in the median, and by about 0.3 e at most, in perchlorates, where our DFT code's match a calculation with all the electrons."}, "notes": ["Sites are numbered by element in the order of the structure's list, and are given only where an element's atoms differ by 0.05 e or more.", "A Bader charge is not an oxidation state: in a salt it's usually smaller, and in an alloy it also counts how the atoms share the space.", "Our own script averages the atoms' charges, and gives any maximum of the density on a bond between two like atoms of a non-metal or metalloid to those atoms.", "Electrons between the atoms, as in an electride, count as an atom's unless the density has a maximum there.", "The remaining notes are on the crystal's structure and ground state.", "Without a U, r²SCAN can turn an insulating oxide or halide with moments into a metal.", "r²SCAN can give a metal moments that are too large, or that the real one lacks, and can choose the wrong order."], "caution": "The crystal's structure or ground state is in some doubt; see the notes after the results.", "structure": {"cell": {"a": 4.796, "b": 6.851, "c": 8.07, "alpha": 91.65, "beta": 92.09, "gamma": 107.19}, "sites": [["Li", "1a", 0, 0, 0], ["Ru", "1b", 0, 0, 0.5], ["Ru", "1e", 0.5, 0.5, 0], ["P", "2i", 0.0298, 0.6419, 0.7637], ["P", "2i", 0.3848, 0.7614, 0.3037], ["O", "2i", 0.1369, 0.8207, 0.6557], ["O", "2i", 0.125, 0.3041, 0.0849], ["O", "2i", 0.186, 0.8992, 0.307], ["O", "2i", 0.1998, 0.5335, 0.3446], ["O", "2i", 0.2818, 0.5596, 0.809], ["O", "2i", 0.377, 0.2003, 0.5593], ["O", "2i", 0.4881, 0.7591, 0.1268]], "relaxed_in": "r²SCAN", "starting_structure": "a calculated one from the Materials Project"}, "values": {"mean_charges_e": {"Li": 0.94, "Ru": 1.89, "P": 3.88, "O": -1.45}, "charges_of_unlike_sites_e": {"Ru1": 1.94, "Ru2": 1.84, "O1": -1.44, "O2": -1.46, "O3": -1.42, "O4": -1.6, "O5": -1.4, "O6": -1.38, "O7": -1.43}, "mean_basin_volumes_Å3": {"Li": 4.6, "Ru": 11.2, "P": 2.8, "O": 15.3}}, "ground_state": {"method": "r²SCAN", "program": "our DFT code", "energy_above_hull_meV_per_atom": 8, "magnetic_order": "ferromagnetic"}, "notes_on_the_results": {"notes": ["The remaining notes are on the crystal's structure and ground state.", "The ground state leaves out spin–orbit coupling, which is strong on Ru, and can change or remove the moments, and with them the order and any gap."]}, "run_times": {"this_property": ["Our DFT code, r²SCAN single point with Bader charges (21 atoms, 432 k-points, spin-polarised): 3.3 min on 16 vCPUs (Intel Xeon)."]}}